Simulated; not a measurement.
{"formula": "Cs2U3MoO12", "space_group": "R-3m", "property": "magnetic ground state among collinear orders", "method": {"name": "r²SCAN+U (U = 1 eV on uranium and 2.7 eV on Mo)", "program": "dft", "known_error": "On oxides and halides of Ce and uranium we have tested it on only two measured magnets, which are too few to give its error."}, "notes": ["The moments are spins alone, and a site's is that within a sphere whose radius is about 0.4 of its atom's shortest bond. That holds only a third to three quarters of a 4d or 5d ion's spin.", "The values with spin–orbit coupling rest on a further run, with no atom moved and the spins started along c. All the others leave it out.", "The gap in r²SCAN+U may be too narrow, but a U on Mo or W can also open a gap in a crystal that is really a metal."], "caution": "Some of these results are doubtful; see the notes after them.", "values": {"magnetic_order": "ferromagnetic", "kind_of_order_is_decided_in_this_method": true, "net_moment_μB_per_formula_unit": 2.0, "magnetisation_T": 0.071, "site_moments_μB": {"U": 0.09, "Mo": 1.04}, "with_spin_orbit": {"sizes_of_spin_moments_μB": {"Mo": 1.03}, "net_spin_moment_μB_per_formula_unit": 1.96}, "without_it_on_the_same_k_points": {"sizes_of_spin_moments_μB": {"Mo": 1.04}, "net_spin_moment_μB_per_formula_unit": 2.0}, "list_of_orders": [{"order": "parallel spins", "energy_meV_per_magnetic_atom": 0}, {"order": "spins opposed in 1/3 of the Mo–Mo pairs at 7.63 Å", "energy_meV_per_magnetic_atom": 4.0}, {"order": "spins opposed in half of the Mo–Mo pairs at 7.63 Å", "energy_meV_per_magnetic_atom": 6.0}, {"order": "spins opposed in 2/3 of the Mo–Mo pairs at 7.63 Å", "energy_meV_per_magnetic_atom": 8.1}, {"order": "spins opposed in all of the Mo–Mo pairs at 7.63 Å", "energy_meV_per_magnetic_atom": 12.0}]}, "structure": {"cell": {"a": 7.897, "c": 18.353}, "sites": [["Cs", "6c", 0, 0, 0.372], ["U", "9d", 0.5, 0, 0.5], ["Mo", "3a", 0, 0, 0], ["O", "18h", 0.1204, 0.8796, 0.9371], ["O", "18h", 0.127, 0.873, 0.1934]], "relaxed_in": "r²SCAN+U (U = 1 eV on uranium and 2.7 eV on Mo)", "starting_structure": "a calculated one from the Alexandria database"}, "ground_state": {"method": "r²SCAN+U", "program": "dft", "energy_above_hull_meV_per_atom": 67}, "notes_on_the_results": {"notes": ["By their coarse meshes of k-points, the list's energies can be several meV off.", "This is the lowest state found from six collinear starts. The list's distances and energies, per Mo, are from rougher runs with fewer k-points, on the structure relaxed from parallel spins. With the full k-points, and relaxed only where that promised a gain, the best other state lies 4.1 meV per Mo higher. The list leaves out the state without moments, which lies at +1282.", "The electrons with a U may settle in several states, and this is the lowest that a search found in this cell."]}}